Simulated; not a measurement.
{"formula": "Li2Mn3RhO8", "space_group": "C2/m", "property": "orbital make-up of the electronic states", "method": {"name": "r²SCAN+U (U = 1.7 eV on Mn), with Löwdin's projections of the states", "program": "our DFT code", "known_error": "In our tests on eleven compounds of Cr to Ni, VASP's U, which acts on other orbitals than our DFT code's, gave the d states 1 to 9 points more of the valence edge, in one made the lowest empty state another band's, and moved the d states' centre up by up to 0.4 eV and the anion's p down by up to 0.6 in the five where those were compared, while another choice of orbitals often changes a share by 10 to 60% of itself."}, "notes": ["Our DFT code projects the states on free atoms' orbitals, made orthogonal by Löwdin's method, and our own script averages over energy, so counts and shares are approximate.", "A shell's centre is the mean energy of the middle 80% of its filled states, over all its element's atoms, and its marks are the means around their 10% and 90% points. Its count includes its share of the bonds, so a formally empty shell has one too.", "What a shell has below the lowest energy that is counted, as in the 2s bands of N, O and F, is left out, so its count can be short.", "Energies are from the valence-band top, and states are counted down to −12 eV. A shell may have gaps between its marks, so its centre is a mean and needn't be a level. Weight in a distant band can pull a mark far out, and the centre too.", "The U lowers the filled states of the shell that it acts on and raises the empty ones, so these figures depend on its size.", "The shares of the highest filled and the lowest empty state are means over any states that are degenerate with them. Those within 0.3 eV can differ, since a flatter band nearby can outweigh that state.", "The rest of the states lies in shells that aren't named, such as most elements' outer s, or in no orbital, as between the atoms. Most metals' empty p shells aren't projected on, so their neighbours' counts and shares take in part of that weight.", "The remaining notes are on the crystal's structure and ground state.", "In our tests on oxides, the gap in r²SCAN with a U missed measured ones by 0.5 eV on average, and was about as often too wide as too narrow.", "r²SCAN+U can choose the wrong magnetic order, or give one to a crystal that really has none."], "caution": "The crystal's structure or ground state is in some doubt; see the notes after the results.", "values": {"filled_shells": {"Mn 3d": {"electrons_per_atom": 4.8, "centre_eV": -5.09, "lower_mark_eV": -7.3, "upper_mark_eV": -2.6}, "Rh 4d": {"electrons_per_atom": 7.3, "centre_eV": -2.8, "lower_mark_eV": -6.7, "upper_mark_eV": -0.8}, "O 2p": {"electrons_per_atom": 5.0, "centre_eV": -4.55, "lower_mark_eV": -6.8, "upper_mark_eV": -2.3}}, "shares_within_0.3_eV_of_the_valence_band_top_percent": {"O 2p": 52, "Mn 3d": 25, "Rh 4d": 19, "the rest": 3}, "shares_within_0.3_eV_of_the_conduction_band_bottom_percent": {"Mn 3d": 54, "O 2p": 35, "Rh 4d": 1, "the rest": 11}, "shares_of_the_highest_filled_state_percent": {"O 2p": 56, "Mn 3d": 27, "Rh 4d": 13, "the rest": 3}, "shares_of_the_lowest_empty_state_percent": {"Mn 3d": 56, "O 2p": 29, "the rest": 16}, "other_spins_edge_below_the_valence_band_top_eV": 0.68, "other_spins_edge_above_the_conduction_band_bottom_eV": 0.83, "top_and_bottom_have_opposite_spins": false}, "structure": {"cell": {"a": 10.27, "b": 5.727, "c": 5.854, "beta": 123.98}, "sites": [["Li", "4i", 0.3852, 0, 0.1383], ["Mn", "2a", 0, 0, 0], ["Mn", "4f", 0.25, 0.25, 0.5], ["Rh", "2c", 0, 0, 0.5], ["O", "4i", 0.2395, 0, 0.7094], ["O", "4i", 0.2584, 0, 0.2934], ["O", "8j", 0.026, 0.2312, 0.2624]], "relaxed_in": "r²SCAN+U (U = 1.7 eV on Mn)", "starting_structure": "a guess, made by putting other elements into another crystal's structure, and relaxing or resizing it with learned potentials"}, "ground_state": {"method": "r²SCAN+U", "program": "our DFT code", "energy_above_hull_meV_per_atom": 1, "magnetic_order": "ferromagnetic"}, "notes_on_the_results": {"notes": ["The remaining notes are on the crystal's structure and ground state.", "The gap depends on the magnetic order: on the k-points of the final runs in r²SCAN+U, an order with opposed spins at +2.0 meV per Mn has a gap about 0.4 eV wider than the given order's.", "The electrons with a U may settle in several states, and this is the lowest that a search found in this cell."]}, "run_times": {"this_property": ["Our DFT code, r²SCAN+U single point with density of states (14 atoms, 294 k-points, 2,028-point k-mesh for the density of states, spin-polarised): 2.2 min on 16 vCPUs (Intel Xeon)."]}}